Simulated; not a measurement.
{"formula": "Ca2Rh2In3", "space_group": "C2/m", "property": "optical response and colour of a metal", "method": {"name": "r²SCAN", "program": "dft", "known_error": "In our tests on 21 metals, its reflectance near 633 nm missed the measured one by 4 percentage points in the median, but by 19 to 28 in copper, TiN and AuAl₂, and in an earlier test by 38 in VN."}, "notes": ["The spectrum is that of independent particles, without local fields or spin–orbit coupling. The free electrons' damping isn't calculated, but taken as 0.1 eV. The transitions between bands are smeared by 0.1 eV, and their lifetimes, which would smooth peaks and dips, are left out.", "A reflectance is a flat surface's at normal incidence, and the colour is that of its mirror reflection in daylight. They and ε are means over polarisations. The film is free-standing and has that mean ε, and the sunlight is AM1.5G. The sphere is far smaller than the wavelength, and a value for a range is a mean over photon energy. The dip is the lowest clear local minimum from 390 to 750 nm, and its place is only rough.", "The lowest plasmon is taken as the first energy at which ε₁ rises through zero with an ε₂ under 2, or under 5 if that zero is sharp. The strongest peak of energy loss can lie far higher. Over 8 eV ε₁ often grazes zero, so the plasmon can be many eV wide, and another zero could have counted. Its energy hasn't been tested against measurement."], "values": {"unscreened_plasma_energy_of_free_electrons_eV": 3.65, "least_unscreened_plasma_energy_over_polarisations_eV": 2.82, "polarisation_of_plasmon_and_onset": "in the direction in which the crystal conducts best", "lowest_plasmon_eV": 11.95, "interband_onset_eV": null, "reflectance_percent": {"450 nm": 48, "550 nm": 50, "633 nm": 53, "650 nm": 54}, "permittivity_at_633_nm": {"ε1": -2.0, "ε2": 16}, "dip_in_reflectance": {"wavelength_nm": 480, "reflectance_percent": 46}, "interband_ε2": {"0.5 eV": 53, "0.75 eV": 40, "1 eV": 33, "1.25 eV": 25, "1.5 eV": 17, "2 eV": 16, "3 eV": 12, "5 eV": 5.5}, "plasmonic_quality_−ε1/ε2_at_633_nm": 0.12, "colour_CIELAB": {"L*": 76, "a*": 4, "b*": 3, "C*": 5}, "sunlight_absorbed_by_an_opaque_piece_percent": 42, "daylight_through_a_10_nm_film_percent": 32, "width_of_hyperbolic_range_eV": 0.0, "absorption_of_a_small_sphere_in_water_um2_per_um3": {"400 to 700 nm": 20, "700 to 1350 nm": 6.4}, "mean_interband_ε2_from_800_to_2500_nm": 32}, "structure": {"cell": {"a": 10.407, "b": 4.231, "c": 7.678, "beta": 112.92}, "sites": [["Ca", "4i", 0.3525, 0, 0.216], ["Rh", "4i", 0.3693, 0, 0.7953], ["In", "2a", 0, 0, 0], ["In", "4i", 0.1362, 0, 0.4485]], "relaxed_in": "r²SCAN", "starting_structure": "a calculated one from the Alexandria database"}, "ground_state": {"method": "r²SCAN", "program": "dft", "energy_above_hull_meV_per_atom": 4, "magnetic_order": "none"}, "notes_on_the_results": {"notes": ["The free electrons' plasma energy is 3.65 eV (4.5 along b, 3.4 nearly perpendicular to the ab plane and 2.8 at 9° from a). The plasmon is given for light polarised in the direction in which the crystal conducts best. With the transitions between bands, the lowest plasmon lies at 11.95 eV, where that polarisation's ε₁ rises through zero and ε₂, with the free electrons' part, is 0.93.", "For light polarised in the direction in which the crystal conducts best, the ε₂ of the transitions between bands is already over 1 at 0.3 eV, the lowest energy that is looked at, so no onset is given. A clear window, in which it stays under 1 just above the plasmon, is looked for only where the plasmon lies under 5 eV.", "At 633 nm, by axis, ε is −7.0 + 13i along b, 0.01 + 12i at 21° from a and 1.1 + 23i at 44° from c. Depending on the polarisation, the reflectance runs from 45 to 60%, a contrast of 15 points.", "The absorption of a small sphere of it in water has no strong, clear peak between 0.5 and 5 eV, but rises to 79 μm² per μm³ by 5 eV. The sphere's plasmon needs ε₁ near −3.5 and a small ε₂.", "From 0.64 eV to 4.12 eV, ε₁ is negative for one polarisation and positive for another, and that is the widest of several such stretches. But to count as hyperbolic it has to be larger in size than ε₂ in both, and no such range is 0.05 eV wide. Within that stretch it comes nearest at 1.72 eV, where ε is −10 + 15i along b and 6.1 + 19i nearly perpendicular to the ab plane."]}, "run_times": {"this_property": ["r²SCAN single point with independent-particle optics (7 atoms, 400 k-points, 200-point k-mesh for the optics, 113 bands, k·p interpolation between the k-points): 1.9 min on 4 vCPUs (AMD EPYC)."]}}